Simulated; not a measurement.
{"material": "amorphous As₁₈Sb₁₁Sn₈Se₆₃", "nominal_atomic_percent": {"As": 18.0, "Sb": 11.0, "Se": 63.0, "Sn": 8.0}, "how_its_cells_were_made": "A learned potential (a NEP) cooled 6 melts of about 100 atoms (starting temperature 1200 K) at 0.7 K/ps, under 0.3 GPa, and another, PET-MAD, annealed them. VASP, in r²SCAN+rVV10 without spin, then relaxed each glass's atoms and volume at 0 K. The melts were cooled under a load, which was chosen to bring six trial glasses near their measured densities. So fast a quench leaves more disorder than a real glass has, and the composition may really crystallise or unmix.", "cell": "Number 5 of 6. One cell's values scatter about the glass's.", "atoms_in_the_cell": {"As": 17, "Sb": 11, "Se": 61, "Sn": 8}, "structure": {"method": "A learned potential's quench, last relaxed in r²SCAN+rVV10 by our DFT code.", "cubic_cell_side_angstrom": 14.281, "positions_angstrom": {"As": [[12.07, 3.45, 4.31], [2.5, 12.18, 5.01], [10.35, 0.84, 12.92], [7.2, 6.98, 5.6], [14.09, 9.28, 7.5], [6.26, 11.72, 10.17], [7.81, 9.87, 1.82], [1.69, 0.48, 9.3], [7.21, 6.53, 10.53], [7.58, 0.66, 9.31], [4.06, 12.81, 13.48], [14.02, 7.78, 0.26], [2.23, 3.97, 9.56], [4.73, 5.7, 7.79], [11.52, 12.97, 10.32], [0.28, 11.29, 10.55], [10.72, 6.54, 13.71]], "Sb": [[1.89, 2.85, 4.81], [9.3, 3.57, 8.37], [8.97, 10.35, 5.67], [8.35, 3.31, 3.88], [12.21, 12.52, 5.51], [4.28, 9.39, 2.64], [2.46, 5.95, 1.98], [3.8, 9.94, 8.18], [12.14, 4.84, 10.96], [12.75, 0.74, 1.99], [5.2, 2.14, 2.66]], "Se": [[7.69, 7.47, 1.56], [9.56, 13.11, 11.79], [7.39, 2.97, 10.05], [3.81, 7.94, 13.4], [6.79, 5.38, 12.59], [0.79, 7.52, 6.15], [10.92, 13.77, 0.52], [0.66, 2.33, 10.47], [13.69, 2.37, 0.18], [6.97, 5.04, 7.08], [2.48, 12.2, 7.6], [4.4, 13.2, 1.55], [4.6, 13.36, 4.79], [14.11, 4.02, 7.42], [4.09, 10.87, 10.68], [6.14, 11.32, 7.73], [3.58, 3.56, 0.72], [5.01, 7.27, 9.6], [10.06, 8.73, 3.88], [4.34, 3.58, 4.7], [2.46, 0.25, 12.9], [12.18, 10.65, 10.67], [11.04, 1.7, 5.71], [6.42, 10.32, 3.78], [1.18, 9.19, 9.58], [10.58, 3.23, 2.45], [11.05, 2.04, 9.72], [5.38, 14.05, 10.01], [10.17, 5.74, 9.46], [12.28, 7.26, 12.01], [2.85, 11.53, 2.11], [0.0, 12.94, 1.56], [8.42, 8.27, 7.2], [12.2, 6.66, 1.38], [7.55, 0.91, 3.7], [0.9, 10.69, 12.77], [10.89, 11.14, 7.26], [13.2, 13.91, 11.76], [6.24, 13.66, 12.85], [1.72, 0.88, 3.12], [6.79, 4.08, 1.96], [0.76, 4.86, 3.57], [5.93, 10.26, 0.31], [10.82, 4.17, 13.1], [3.94, 3.92, 11.28], [7.72, 8.67, 11.52], [4.8, 7.33, 5.99], [8.37, 1.86, 13.9], [14.14, 14.17, 7.74], [10.47, 12.65, 3.56], [7.11, 0.77, 6.97], [11.72, 10.09, 0.24], [3.21, 1.65, 7.83], [11.09, 5.52, 5.07], [12.24, 7.95, 8.35], [1.15, 6.04, 10.24], [13.57, 10.56, 4.39], [0.92, 5.53, 14.12], [0.97, 8.27, 2.26], [3.15, 9.88, 5.16], [7.22, 0.11, 0.7]], "Sn": [[12.64, 1.95, 7.72], [1.83, 1.7, 0.66], [11.59, 10.46, 2.78], [2.77, 5.95, 12.24], [12.95, 6.18, 6.68], [4.8, 13.81, 7.32], [13.16, 12.14, 13.72], [6.43, 7.78, 13.59]]}}, "density": {"method": "The volume that VASP's r²SCAN+rVV10 gave after the learned potential's quench.", "known_error": "It was about 4% under the measured density in 32 chalcogenide glasses and films.", "g_per_cm3": 4.78}, "thermal_conductivity": {"method": "Calculated by the harmonic theory of Allen and Feldman, in r²SCAN+rVV10 without spin, by our plane-wave PAW DFT code. That relaxed the cell's atoms again at its volume, to 0.003 eV/Å, and found its force constants by perturbation theory, at 300 eV and Γ. They were interpolated to 4×4×4 wavevectors, with the long-ranged forces of the Born charges. A mode's diffusivity sums its couplings to the others by the heat flux, and we gave that sum's delta function a Gaussian's standard deviation of 0.38 meV, which is four spacings of the lower half of the modes. The modes have Bose–Einstein statistics, and the structure is frozen at every temperature. Anharmonicity, the long free paths of sound waves, any electrons' heat and a film's interfaces are left out.", "known_error": "It usually reads low, and it failed its check on changes. For about 35 chalcogenide glasses and films at room temperature, it gave a median of about 0.75 of the measured value, and 0.6 to 1.15 for eight in ten. Most bulk selenides read about 0.7, as did Ge₂Sb₂Te₅, the best-measured film, while one laboratory's films and two Te-rich glasses mostly read high. It followed the changes among bulk Ge–Ga–Se glasses, but among like tellurides it did worse than assuming none. Other temperatures are unchecked, and many such glasses soften or crystallise below 600 K.", "at_300_k_w_per_m_k": 0.149, "along_x_y_and_z_at_300_k_w_per_m_k": [0.15, 0.138, 0.158], "by_temperature_w_per_m_k": {"100 K": 0.133, "150 K": 0.142, "200 K": 0.146, "250 K": 0.148, "300 K": 0.149, "400 K": 0.15, "500 K": 0.15, "600 K": 0.151}}, "run_times": ["r²SCAN+rVV10 relaxation, perturbation theory with a field and Allen–Feldman sums in our DFT code (97 atoms): 1,199 s on 16 vCPUs (AMD EPYC)."]}